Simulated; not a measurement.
{"formula": "Hf3Ni4Bi4", "space_group": "I-42m", "property": "point defect", "of": {"defect": "O on Bi's site", "site": ["Bi", "4c", 0, 0.5, 0]}, "method": {"name": "r²SCAN supercell at one k-point, searched from several starting structures in PBEsol, corrected for its size, and set against HSE06's band edges", "program": "VASP 6.6.1, with our DFT code for the band edges and the permittivity, and pydefect 0.10.1 for the correction"}, "notes": ["O₂ is taken as no richer than at 1000 K and 1 bar, and all else is at 0 K.", "The remaining notes are on the crystal's structure and ground state.", "Without spin–orbit coupling, the gap in r²SCAN of a compound of Pb, Bi or Po can be far wider than the real one, as it is in PbTe and Bi₂Te₃."], "caution": "Some of these results are doubtful; see the notes after them.", "values": {"host_band_gap_eV": 0.56, "stable_charges": [0, -1], "further_charges_may_be_stable": true, "transition_levels": [{"charges": "0/-1", "above_valence_band_eV": 0.39, "below_conduction_band_eV": 0.17}], "formation_energy_with_fermi_level_at_valence_band_top_eV": {"+1": 5.43, "0": 5.39, "-1": 5.78, "-2": 6.53, "-3": 7.48}, "formation_energy_with_fermi_level_in_mid_gap_eV": 5.39, "growth_for_these_energies": {"favours_the_defect": "most", "chemical_potentials_from_elements_at_0_K_eV": {"O": -5.3, "Bi": 0.0}, "in_equilibrium_with": ["elemental Bi", "solid HfNi₃ from the Materials Project", "solid HfO₂ from the Materials Project"]}, "unpaired_electrons": {"0": 1, "-1": 0}, "capture_of_a_carrier": {"charge_before": -1, "captures": "hole", "zero_phonon_line_eV": 0.39, "relaxation_energy_eV": 0.04, "mean_phonon_energy_meV": null, "huang_rhys_factor": null, "classical_barrier_to_nonradiative_capture_eV": null, "emission_peak_if_radiative_eV": 0.35, "emission_width_at_300_K_eV": 0.11}}, "structure": {"cell": {"a": 6.18, "c": 12.161}, "sites": [["Hf", "2a", 0, 0, 0], ["Hf", "4d", 0, 0.5, 0.25], ["Ni", "8i", 0.2339, 0.2339, 0.1305], ["Bi", "4c", 0, 0.5, 0], ["Bi", "4e", 0, 0, 0.2686]], "relaxed_in": "r²SCAN", "starting_structure": "a calculated one from the Open Quantum Materials Database"}, "ground_state": {"method": "r²SCAN", "program": "our DFT code", "energy_above_hull_meV_per_atom": 0, "magnetic_order": "none"}, "notes_on_the_results": {"notes": ["Charges from +1 to −3 were calculated, in a supercell of 55 atoms whose images lie 11.5 Å apart. There, at one mean-value k-point, away from Γ, VASP relaxed 24 defect structures with PBEsol, and then, with r²SCAN, the best at each charge that the defect held. A relaxation stops, often at its first step in the second functional, once it is predicted to gain under 4 meV more in the first or 8 meV in the second, and that gain is counted. One that runs out of steps may have up to 50 meV left. The size correction (after Kumagai and Oba) uses a static permittivity of 24 to 25 by axis. Of two sites it is on the one that is lowest at a charge of +1, by 0.29 eV in PBEsol. Its other charges were started only there, and on another site its levels may differ.", "Aligned by the mean electrostatic potential, HSE06's valence-band top lies 0.13 eV below r²SCAN's, and its conduction-band bottom 0.06 eV below r²SCAN's, whose gap is 0.49 eV with the supercell's settings. These values leave out spin–orbit coupling, which hardly changes the ground state's gap. Unless it is said below, a deep level stays put while those edges move, so its depth changes by that edge's shift.", "No positive state was found to be stable in the gap (though the crossing (+1/0) lies only 0.04 eV inside the valence band).", "At a charge of 0, with one unpaired electron and 48% of the atoms' spin on three Hf and one O, it has 1 Ni at 2.02 Å and 2 Hf at 2.03 Å, where Bi had 4 Ni at 2.70 Å and 4 Hf at 3.04 to 3.09 Å (of which 2 Hf are now 4.17 to 4.31 Å away and 3 Ni are now 2.99 to 4.02 Å away), and lies 1.4 Å off the site. At a charge of −1, it has 2 Hf at 2.01 Å and 1 Ni at 2.04 Å, where Bi had 4 Ni at 2.70 Å and 4 Hf at 3.04 to 3.09 Å (of which 2 Hf are now 4.22 to 4.33 Å away and 3 Ni are now 3.00 to 4.09 Å away), and lies 1.5 Å off the site.", "At a charge of −1 the defect can capture a hole from the valence-band top, which frees 0.39 eV. The atoms then move, by 1.2 amu^½ Å in mass-weighted distance, and give 0.04 eV to phonons, so the emission peaks at 0.35 eV. They relax too little within the cell for the phonons' energy to be told from noise, but by a classical estimate the band is 0.11 eV wide at half its height at 300 K. As it came, that energy is 28 meV, for a Huang–Rhys factor of 1.5, which is only for information. The two states' parabolas cross 0.74 eV up, which is the classical barrier to capture without light. Any error in HSE06's gap passes into these energies. With so little relaxation the barrier can't be told from noise either. In our tests in GaN, this method's emission peaks were 0.15 to 0.9 eV too low.", "The charge +1 would be stable if its energy weren't taken to move with the valence-band top from r²SCAN to HSE06. In our runs HSE06 gave about two thirds of such defects a positive charge, so any level near that band may be wrong, and +1 may be stable.", "At a charge of +1, −2 and −3, where it isn't stable, the last carriers may be the band's own, which only so small a cell holds near the defect. Only the nearest neighbours are listed, so longer bonds may be left out."], "on_the_method": {"known_error": "Twenty donors' levels were 0.15 eV from measured ones on average, but the seven deeper than 0.1 eV were 0.4 off and the worst 1.4; formation energies were 0.5 eV off for Schottky and Frenkel pairs, nearly all in halides, and a like calculation of neutral oxygen vacancies was 0.8 eV off."}}, "run_times": {"this_property": ["Our DFT code, r²SCAN single point (11 atoms, 36 k-points): 15 s on 4 vCPUs (Intel Xeon).", "Our DFT code, HSE06 single point with band energies (11 atoms, 75 k-points, bands at 8 k-points): 2.6 min on 16 vCPUs (AMD EPYC).", "Our DFT code, r²SCAN single point with band energies (11 atoms, 75 k-points, bands at 4 k-points): 20 s on 4 vCPUs (Intel Xeon).", "Our DFT code, r²SCAN DFPT Γ-point phonons, permittivity and Born charges with their ground state (11 atoms, 5×5×5 k-mesh, 7×7×7 k-mesh for the density and further k-points of its own for the field's response): 3.6 min on 16 vCPUs (Intel Xeon).", "pydefect, finite-size charge corrections, 29 runs: 2 to 3 s each on 4 vCPUs, summing to 70 s.", "Its runs, timed or not, include those on the perfect crystal, and any on an element, but not those behind its hull of competing phases."]}}